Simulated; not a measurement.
{"formula": "Sr2FeTaO6", "space_group": "P2_1/c", "property": "infrared spectrum", "method": {"name": "r²SCAN+U (U = 2.5 eV on Fe), from the harmonic vibrations at Γ and the Born charges, with those charges from Berry phases, and with the electronic permittivity in HSE06", "program": "dft", "known_error": "In our tests of r²SCAN on 200 measured infrared and Raman lines of 41 crystals, half of the frequencies were within 1.6% and nine in ten within 7%, soft ones worst, but no intensity was compared with a measurement; none of those tests was on a magnet."}, "notes": ["In our tests HSE06's electronic permittivity was 5% below the measured one in MnO, and 7 to 25% below PBEsol+U's in four oxides.", "By symmetry, the optical modes are 12Ag + 12Bg, seen in Raman spectra alone; and 17Au + 16Bu, seen in infrared spectra alone.", "The lines are at their harmonic, transverse frequencies. Stability away from Γ wasn't calculated. Intensities are areas, averaged over directions and for a mole of the formula as it's written. A relative one has the largest as 100, and is null where symmetry forbids the line. Brackets give the direction of the field that is absorbed. Only the main shares of the kinetic energy are given. A line with no motion named may still stretch bonds.", "The values leave out spin–orbit coupling.", "The remaining notes are on the crystal's structure and ground state.", "In our tests on oxides, the gap in r²SCAN with a U missed measured ones by 0.5 eV on average, and was about as often too wide as too narrow.", "r²SCAN+U can choose the wrong magnetic order, or give one to a crystal that really has none."], "caution": "Some of these results are doubtful; see the notes after them.", "values": {"infrared_active_lines": 33, "strongest_line_cm-1": 211, "its_intensity_km_per_mol": 2360, "total_intensity_km_per_mol": 12985, "highest_polar_longitudinal_frequency_cm-1": 755, "lines": [{"frequency_cm-1": 45, "symmetry": "Ag", "relative_intensity": null, "raman_active": true, "kinetic_energy": "O 61%, Sr 39%"}, {"frequency_cm-1": 57, "symmetry": "Bg", "relative_intensity": null, "raman_active": true, "kinetic_energy": "O 96%"}, {"frequency_cm-1": 69, "symmetry": "Bg", "relative_intensity": null, "raman_active": true, "kinetic_energy": "O 98%"}, {"frequency_cm-1": 89, "symmetry": "Au (∥ b)", "relative_intensity": 0, "raman_active": false, "kinetic_energy": "Sr 56%, Ta 32%"}, {"frequency_cm-1": 91, "symmetry": "Bu (⊥ b)", "relative_intensity": 0, "raman_active": false, "kinetic_energy": "Sr 56%, Ta 39%"}, {"frequency_cm-1": 105, "symmetry": "Au (∥ b)", "relative_intensity": 0, "raman_active": false, "kinetic_energy": "Sr 77%, Ta 21%"}, {"frequency_cm-1": 115, "symmetry": "Ag", "relative_intensity": null, "raman_active": true, "kinetic_energy": "Sr 62%, O 38%"}, {"frequency_cm-1": 118, "symmetry": "Bg", "relative_intensity": null, "raman_active": true, "kinetic_energy": "Sr 99%"}, {"frequency_cm-1": 127, "symmetry": "Au (∥ b)", "relative_intensity": 21, "raman_active": false, "kinetic_energy": "Sr 55%, O 22%, Ta 18%"}, {"frequency_cm-1": 127, "symmetry": "Bu (⊥ b)", "relative_intensity": 1, "raman_active": false, "kinetic_energy": "Sr 33%, Ta 29%, Fe 23%"}, {"frequency_cm-1": 132, "symmetry": "Au (∥ b)", "relative_intensity": 1, "raman_active": false, "kinetic_energy": "Ta 71%, Fe 19%"}, {"frequency_cm-1": 136, "symmetry": "Bg", "relative_intensity": null, "raman_active": true, "kinetic_energy": "Sr 95%"}, {"frequency_cm-1": 136, "symmetry": "Bu (⊥ b)", "relative_intensity": 18, "raman_active": false, "kinetic_energy": "Sr 63%, O 18%, Ta 16%"}, {"frequency_cm-1": 137, "symmetry": "Ag", "relative_intensity": null, "raman_active": true, "kinetic_energy": "Sr 99%"}, {"frequency_cm-1": 141, "symmetry": "Au (∥ b)", "relative_intensity": 2, "raman_active": false, "kinetic_energy": "Sr 50%, Fe 26%, Ta 16%"}, {"frequency_cm-1": 152, "symmetry": "Bu (⊥ b)", "relative_intensity": 8, "raman_active": false, "kinetic_energy": "Sr 64%, Ta 20%"}, {"frequency_cm-1": 152, "symmetry": "Ag", "relative_intensity": null, "raman_active": true, "kinetic_energy": "Sr 86%"}, {"frequency_cm-1": 168, "symmetry": "Bg", "relative_intensity": null, "raman_active": true, "kinetic_energy": "Sr 94%"}, {"frequency_cm-1": 181, "symmetry": "Ag", "relative_intensity": null, "raman_active": true, "kinetic_energy": "O 87%"}, {"frequency_cm-1": 210, "symmetry": "Au (∥ b)", "relative_intensity": 86, "raman_active": false, "kinetic_energy": "O 53%, Fe 25%, Ta 18%"}, {"frequency_cm-1": 211, "symmetry": "Bu (⊥ b)", "relative_intensity": 100, "raman_active": false, "kinetic_energy": "O 55%, Fe 26%, Ta 17%"}, {"frequency_cm-1": 219, "symmetry": "Bu (⊥ b)", "relative_intensity": 79, "raman_active": false, "kinetic_energy": "O 58%, Fe 28%"}, {"frequency_cm-1": 224, "symmetry": "Bu (⊥ b)", "relative_intensity": 30, "raman_active": false, "kinetic_energy": "O 57%, Fe 35%"}, {"frequency_cm-1": 225, "symmetry": "Au (∥ b)", "relative_intensity": 2, "raman_active": false, "kinetic_energy": "O 46%, Fe 45%"}, {"frequency_cm-1": 236, "symmetry": "Au (∥ b)", "relative_intensity": 0, "raman_active": false, "kinetic_energy": "O 82%"}, {"frequency_cm-1": 238, "symmetry": "Bu (⊥ b)", "relative_intensity": 3, "raman_active": false, "kinetic_energy": "O 85%"}, {"frequency_cm-1": 242, "symmetry": "Au (∥ b)", "relative_intensity": 11, "raman_active": false, "kinetic_energy": "O 79%, Fe 17%"}, {"frequency_cm-1": 256, "symmetry": "Au (∥ b)", "relative_intensity": 0, "raman_active": false, "kinetic_energy": "O 79%, Fe 15%"}, {"frequency_cm-1": 268, "symmetry": "Au (∥ b)", "relative_intensity": 2, "raman_active": false, "kinetic_energy": "O 54%, Fe 21%, Ta 16%"}, {"frequency_cm-1": 268, "symmetry": "Ag", "relative_intensity": null, "raman_active": true, "kinetic_energy": "O 100%"}, {"frequency_cm-1": 278, "symmetry": "Bu (⊥ b)", "relative_intensity": 2, "raman_active": false, "kinetic_energy": "O 87%"}, {"frequency_cm-1": 295, "symmetry": "Bg", "relative_intensity": null, "raman_active": true, "kinetic_energy": "O 97%"}, {"frequency_cm-1": 297, "symmetry": "Au (∥ b)", "relative_intensity": 0, "raman_active": false, "kinetic_energy": "Fe 61%, Ta 29%"}, {"frequency_cm-1": 298, "symmetry": "Bu (⊥ b)", "relative_intensity": 4, "raman_active": false, "kinetic_energy": "O 76%, Fe 16%"}, {"frequency_cm-1": 302, "symmetry": "Bu (⊥ b)", "relative_intensity": 5, "raman_active": false, "kinetic_energy": "Fe 49%, O 26%, Ta 25%"}, {"frequency_cm-1": 305, "symmetry": "Bu (⊥ b)", "relative_intensity": 11, "raman_active": false, "kinetic_energy": "Fe 51%, Ta 27%, O 22%"}, {"frequency_cm-1": 338, "symmetry": "Ag", "relative_intensity": null, "raman_active": true, "kinetic_energy": "O 100%"}, {"frequency_cm-1": 360, "symmetry": "Bg", "relative_intensity": null, "raman_active": true, "kinetic_energy": "O 99%"}, {"frequency_cm-1": 369, "symmetry": "Bu (⊥ b)", "relative_intensity": 0, "raman_active": false, "kinetic_energy": "O 52%, Fe 25%"}, {"frequency_cm-1": 386, "symmetry": "Au (∥ b)", "relative_intensity": 0, "raman_active": false, "kinetic_energy": "O 65%, Fe 20%"}, {"frequency_cm-1": 419, "symmetry": "Bg", "relative_intensity": null, "raman_active": true, "kinetic_energy": "O 99%"}, {"frequency_cm-1": 428, "symmetry": "Ag", "relative_intensity": null, "raman_active": true, "kinetic_energy": "O 100%"}, {"frequency_cm-1": 435, "symmetry": "Ag", "relative_intensity": null, "raman_active": true, "kinetic_energy": "O 100%"}, {"frequency_cm-1": 449, "symmetry": "Au (∥ b)", "relative_intensity": 0, "raman_active": false, "kinetic_energy": "O 79%"}, {"frequency_cm-1": 459, "symmetry": "Bg", "relative_intensity": null, "raman_active": true, "kinetic_energy": "O 100%"}, {"frequency_cm-1": 544, "symmetry": "Au (∥ b)", "relative_intensity": 0, "raman_active": false, "kinetic_energy": "O 94%", "motion": "stretches Ta–O"}, {"frequency_cm-1": 549, "symmetry": "Bu (⊥ b)", "relative_intensity": 0, "raman_active": false, "kinetic_energy": "O 98%", "motion": "stretches Ta–O and Fe–O"}, {"frequency_cm-1": 559, "symmetry": "Bg", "relative_intensity": null, "raman_active": true, "kinetic_energy": "O 100%", "motion": "stretches Ta–O and Fe–O"}, {"frequency_cm-1": 560, "symmetry": "Ag", "relative_intensity": null, "raman_active": true, "kinetic_energy": "O 100%", "motion": "stretches Ta–O and Fe–O"}, {"frequency_cm-1": 563, "symmetry": "Au (∥ b)", "relative_intensity": 0, "raman_active": false, "kinetic_energy": "O 98%", "motion": "stretches Ta–O and Fe–O"}, {"frequency_cm-1": 565, "symmetry": "Au (∥ b)", "relative_intensity": 56, "raman_active": false, "kinetic_energy": "O 99%", "motion": "stretches Ta–O and Fe–O"}, {"frequency_cm-1": 568, "symmetry": "Ag", "relative_intensity": null, "raman_active": true, "kinetic_energy": "O 100%", "motion": "stretches Ta–O and Fe–O"}, {"frequency_cm-1": 569, "symmetry": "Bu (⊥ b)", "relative_intensity": 55, "raman_active": false, "kinetic_energy": "O 99%", "motion": "stretches Ta–O and Fe–O"}, {"frequency_cm-1": 579, "symmetry": "Bu (⊥ b)", "relative_intensity": 52, "raman_active": false, "kinetic_energy": "O 99%", "motion": "stretches Ta–O and Fe–O"}, {"frequency_cm-1": 751, "symmetry": "Bg", "relative_intensity": null, "raman_active": true, "kinetic_energy": "O 99%", "motion": "stretches Ta–O and Fe–O"}, {"frequency_cm-1": 809, "symmetry": "Bg", "relative_intensity": null, "raman_active": true, "kinetic_energy": "O 100%", "motion": "stretches Ta–O and Fe–O"}, {"frequency_cm-1": 838, "symmetry": "Ag", "relative_intensity": null, "raman_active": true, "kinetic_energy": "O 100%", "motion": "stretches Ta–O and Fe–O"}]}, "structure": {"cell": {"a": 5.634, "b": 5.613, "c": 9.724, "beta": 125.41}, "sites": [["Sr", "4e", 0.2473, 0.0087, 0.7497], ["Fe", "2a", 0, 0, 0], ["Ta", "2d", 0.5, 0, 0.5], ["O", "4e", 0.2141, 0.2343, 0.4748], ["O", "4e", 0.2408, 0.7386, 0.4746], ["O", "4e", 0.3012, 0.0034, 0.2525]], "relaxed_in": "r²SCAN+U (U = 2.5 eV on Fe)", "starting_structure": "a calculated one from the Materials Project"}, "ground_state": {"method": "r²SCAN+U", "program": "dft", "energy_above_hull_meV_per_atom": 0, "magnetic_order": "antiferromagnetic"}, "notes_on_the_results": {"notes": ["The second strongest line, at 210 cm⁻¹, is 86% as strong as the strongest, so a small error could make them change places.", "The Born charges, as means over directions and each element's atoms, are 2.52 for Sr, 4.65 for Fe, 7.19 for Ta and −2.81 for O."]}, "run_times": {"this_property": ["r²SCAN+U finite-difference Γ-point phonons with their ground state (40 atoms, 32 k-points, spin-polarised): 70 min on 16 vCPUs (AMD EPYC).", "r²SCAN+U single point with Berry-phase polarisation, 31 runs (40 atoms, 45 k-points, spin-polarised): 2.2 to 12 min each on 16 vCPUs, summing to 2.7 h.", "HSE06 single point (40 atoms, 12 k-points, spin-polarised): 60 s on 16 vCPUs (AMD EPYC).", "HSE06 DFPT permittivity and Born charges with their ground state (40 atoms, 12 k-points, spin-polarised): 21 min on 32 vCPUs (AMD EPYC).", "Together these used 74 vCPU-hours."]}}